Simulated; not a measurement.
{"formula": "Hf4V2Ga3C3", "space_group": "C2/c", "property": "relaxed structure and formation energy", "method": {"name": "r²SCAN", "program": "dft", "known_error": "On alloys and other crystals with few anions or none in our tests, it missed measured formation enthalpies by 0.05 eV per atom and volumes by 1.5% on average. Its competing phases and elements may have used any of our builds. Put on one zero, their energies agreed within 0.13 meV per atom in nine of ten, but about one magnetic run in fifty ended in another state."}, "notes": ["A learned potential took the relaxation's first steps, and DFT finished it. No distortion of lower symmetry was looked for, except any that an order of spins or orbitals brings, so the crystal may be unstable against one.", "The values with spin–orbit coupling rest on a further run, with no atom moved. All the others leave it out.", "The hull is built from a list of measured and predicted phases of these elements, in the same method. Most of those were relaxed by a learned potential and then loosely by DFT, which in a few left the potential's cell as it was.", "In our tests the cohesive energies of 22 transition metals missed by 0.4 eV per atom on average, and a compound carries its elements' errors in proportion.", "The states at the Fermi level are averaged over about 0.1 eV.", "A label such as Hf1 counts that element's sites, in the structure's order.", "Our list of phases has no other structure of this formula, so none was compared."], "structure": {"cell": {"a": 9.508, "b": 5.5, "c": 13.682, "beta": 103.38}, "sites": [["Hf", "8f", 0.1157, 0.0798, 0.096], ["Hf", "8f", 0.2159, 0.085, 0.4039], ["V", "8f", 0.0591, 0.4153, 0.9229], ["Ga", "4e", 0, 0.8612, 0.25], ["Ga", "8f", 0.1402, 0.4425, 0.2488], ["C", "4c", 0.25, 0.25, 0], ["C", "8f", 0.0805, 0.2583, 0.5001]], "relaxed_in": "r²SCAN", "before_relaxation": {"source": "a calculated one from the Open Quantum Materials Database", "space_group": "C2/c", "cell": {"a": 9.51, "b": 5.505, "c": 13.826, "beta": 103.25}, "sites": [["Hf", "8f", 0.1153, 0.0794, 0.095], ["Hf", "8f", 0.2165, 0.0844, 0.405], ["V", "8f", 0.0594, 0.4155, 0.9232], ["Ga", "4e", 0, 0.8621, 0.25], ["Ga", "8f", 0.1424, 0.4372, 0.2488], ["C", "4c", 0.25, 0.25, 0], ["C", "8f", 0.0805, 0.2584, 0.5]]}}, "values": {"formation_energy_eV_per_atom": -0.743, "energy_above_hull_meV_per_atom": 31, "cohesive_energy_eV_per_atom": 6.26, "band_gap_eV": 0.0, "states_at_fermi_level_per_eV_per_atom": 0.37, "unenhanced_sommerfeld_coefficient_mJ_per_K2_per_mol_of_atoms": 0.88, "density_g_per_cm3": 10.12, "volume_Å3_per_atom": 14.5, "magnetic_order": "none", "formation_energy_with_spin_orbit_eV_per_atom": -0.744, "band_gap_with_spin_orbit_eV": 0.0, "states_at_fermi_level_with_spin_orbit_per_eV_per_atom": 0.38, "dimensions_of_bonding": 3, "is_polar": false, "nearest_neighbours_Å": {"V–C": 2.06, "Hf–C": 2.24, "Ga–Ga": 2.66}, "neighbours": {"Hf1 and Hf2": "3 C at 2.24 to 2.26 Å, 3 Ga at 2.86 Å, 4 V at 2.95 to 3.22 Å and 5 Hf at 3.13 to 3.21 Å", "V": "3 C (1 at 2.06, 1 at 2.07 and 1 at 2.08 Å), 3 Ga (1 at 2.76, 1 at 2.77 and 1 at 2.78 Å), 1 V at 2.77 Å and 8 Hf at 2.95 to 3.22 Å", "Ga1 and Ga2": "2 Ga at 2.66 to 2.67 Å, 2 V at 2.76 to 2.78 Å and 4 Hf at 2.86 Å", "C1": "2 V at 2.08 Å and 4 Hf at 2.24 Å [CV₂Hf₄ octahedron, angles 86 to 94°]", "C2": "2 V at 2.06 and 2.07 Å and 4 Hf (2 at 2.24, 1 at 2.25 and 1 at 2.26 Å) [CV₂Hf₄ octahedron, angles 84 to 96°]"}, "lowest_mixture_of_other_formulas": [{"formula": "Hf3GaC2", "space_group": "P6_3/mmc", "share_of_atoms": 0.5, "formation_energy_eV_per_atom": -0.954, "structure_is_from": "Alexandria"}, {"formula": "V2GaC", "space_group": "P6_3/mmc", "share_of_atoms": 0.333, "formation_energy_eV_per_atom": -0.586, "structure_is_from": "the Materials Project"}, {"formula": "HfGa", "space_group": "I4_1/amd", "share_of_atoms": 0.167, "formation_energy_eV_per_atom": -0.604, "structure_is_by_analogy": true}], "energy_above_that_mixture_meV_per_atom": 31}, "notes_on_the_results": {"notes": ["Through its 3 C, each Hf shares edges with 2 Hf and 1 V, and corners with 5 Hf (Hf–C–Hf 89 to 180°) and 4 V. Through its 3 C, V shares edges with 2 Hf and 1 V, and corners with 8 Hf and 1 V (V–C–V 180°). That count leaves out Ga.", "The formation energy is relative to hcp Hf, bcc V, α-Ga and graphite.", "The HfGa in the mixture lies 29 meV per atom below a measured form, which is in space group Pbcm (COD 1522450).", "No lower state came from starting with parallel or opposed spins."]}, "run_times": {"relaxation_and_ground_state": ["The learned potential PET-OMat, first guess at the structure, which DFT may not use (24 atoms): 8 s on 4 vCPUs (AMD EPYC).", "r²SCAN single point (24 atoms, 30 k-points, spin-polarised): 82 s on 4 vCPUs (Intel Xeon).", "r²SCAN single point, 11 runs: from 25 s (24 atoms, 96 k-points, spin-polarised, light settings) to 2.0 min (48 atoms, 60 k-points, spin-polarised, light settings) on 16 vCPUs (Intel Xeon), summing to 9.6 min.", "r²SCAN relaxation (24 atoms, 120 k-points, 5 steps): 31 s on 16 vCPUs (Intel Xeon).", "r²SCAN single point with band energies (24 atoms, 144 k-points, bands at 183 k-points): 44 s on 16 vCPUs (Intel Xeon).", "r²SCAN single point with density of states (24 atoms, 54 k-points, 432-point k-mesh for the density of states): 31 s on 16 vCPUs (Intel Xeon).", "r²SCAN+SOC single point with density of states (24 atoms, 54 k-points, 432-point k-mesh for the density of states): 2.5 min on 16 vCPUs (Intel Xeon).", "Together these used 3.8 vCPU-hours."]}}